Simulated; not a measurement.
{"formula": "InSnF7", "space_group": "P2_1/c", "property": "electronic permittivity and Born charges", "method": {"name": "HSE06 perturbation theory, with the ions held, on the structure from r²SCAN", "program": "dft", "known_error": "In our tests of HSE06 on 19 crystals without moments, the electronic permittivity was typically 2% from the measured one, and at worst 35% too low."}, "notes": ["The indices and the reflectance, at normal incidence, hold well below the gap and above the vibrations, and the polarisability is by Clausius and Mossotti's relation. A single permittivity is a mean over directions, and the single index and the reflectance follow from the mean electronic permittivity. The principal indices are listed lowest first, and the birefringence is their spread.", "Tensors have x along a and y in the plane of a and b, and a Born tensor is that of the atom at its site's listed position, with a row for each direction of the field. An element's sites are numbered in the structure's order.", "The structure's stability wasn't tested in HSE06.", "The values leave out spin–orbit coupling.", "The remaining notes are on the crystal's structure and ground state.", "The gap of a halide in r²SCAN is typically 25 to 35% too narrow, by our tests."], "structure": {"cell": {"a": 8.558, "b": 5.397, "c": 11.665, "beta": 117}, "sites": [["In", "4e", 0.1848, 0.2394, 0.2654], ["Sn", "4e", 0.2699, 0.738, 0.043], ["F", "4e", 0.0136, 0.7449, 0.9478], ["F", "4e", 0.0337, 0.5909, 0.7325], ["F", "4e", 0.26, 0.5368, 0.182], ["F", "4e", 0.2632, 0.0775, 0.4539], ["F", "4e", 0.2796, 0.0262, 0.1497], ["F", "4e", 0.2933, 0.5543, 0.4141], ["F", "4e", 0.4737, 0.2086, 0.3647]], "relaxed_in": "r²SCAN", "starting_structure": "a guess, made by putting other elements into another crystal's structure, and relaxing or resizing it with learned potentials"}, "values": {"electronic_permittivity": 2.25, "refractive_index": 1.5, "principal_refractive_indices": [1.497, 1.497, 1.505], "birefringence": 0.008, "reflectance_below_the_gap": 0.04, "electronic_polarisability_Å3_per_formula_unit": 8.42, "electronic_permittivity_tensor": [[2.24, 0, 0], [0, 2.24, 0], [0, 0, 2.26]], "born_charges_e": [{"site": "In", "mean": 3.65, "tensor": [[3.61, 0.11, 0.11], [-0.05, 3.62, 0.04], [-0.02, 0.03, 3.73]]}, {"site": "Sn", "mean": 3.99, "tensor": [[3.92, -0.08, -0.06], [0.1, 3.96, -0.11], [0.08, 0.13, 4.08]]}, {"site": "F1", "mean": -1.02, "tensor": [[-1.09, 0, -0.37], [0.03, -0.7, 0.04], [-0.36, 0.01, -1.26]]}, {"site": "F2", "mean": -1.09, "tensor": [[-1.23, 0.43, -0.06], [0.49, -1.24, 0.03], [-0.03, 0, -0.8]]}, {"site": "F3", "mean": -1.13, "tensor": [[-0.98, -0.4, 0.36], [-0.39, -1.24, 0.48], [0.36, 0.48, -1.17]]}, {"site": "F4", "mean": -1.08, "tensor": [[-0.73, -0.17, 0.14], [-0.16, -1.26, 0.52], [0.12, 0.51, -1.26]]}, {"site": "F5", "mean": -1.11, "tensor": [[-0.96, 0.37, 0.3], [0.37, -1.27, -0.49], [0.3, -0.47, -1.08]]}, {"site": "F6", "mean": -1.07, "tensor": [[-0.78, 0.17, 0.17], [0.17, -1.19, -0.51], [0.15, -0.51, -1.23]]}, {"site": "F7", "mean": -1.15, "tensor": [[-1.76, -0.02, -0.58], [-0.02, -0.68, -0.03], [-0.59, -0.01, -1.01]]}]}, "ground_state": {"method": "r²SCAN", "program": "dft", "energy_above_hull_meV_per_atom": 0, "magnetic_order": "none"}, "run_times": {"this_property": ["HSE06 single point (36 atoms, 9 k-points): 21 s on 16 vCPUs (Intel Xeon).", "HSE06 DFPT permittivity and Born charges with their ground state (36 atoms, 9 k-points, further k-points of its own for the field's response): 4.8 min on 32 vCPUs (Intel Xeon).", "Together these used 2.6 vCPU-hours."]}}